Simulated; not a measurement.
{"formula": "Sc7Pt2Se2", "space_group": "Imm2", "property": "electric field gradients and quadrupole couplings", "method": {"name": "r²SCAN", "program": "dft", "known_error": "In our tests on 74 crystals, none a known magnet or with a U, 83 quadrupole couplings lay typically 10% from the measured ones, but small ones can be far off, and in four salts with nearly degenerate d orbitals Fe's Mössbauer splittings were mostly 1.6 to 3 times too large."}, "notes": ["The gradients are for atoms at rest. Vzz is the tensor's principal value of largest size. A coupling is the size of eQVzz/h, for the isotope's tabulated quadrupole moment Q (Stone, IAEA, INDC(NDS)-0833, 2021). A site's number counts its element's sites in the structure's order.", "Spin–orbit coupling is left out, which can move the gradients at and beside Pt. In our tests it moved some heavy elements' by next to nothing, and Bi's in Bi₂Se₃ by over half.", "The gradients are those of the magnetic state, whose order, uneven filling of the orbitals or slight distortion can give a site a gradient or an asymmetry that the structure's symmetry forbids. Where it makes a site's atoms differ, the largest is given. An NQR line leaves out the hyperfine field of that order, which would split it."], "caution": "Some of these results are doubtful; see the notes after them.", "values": {"sites": {"Sc1": {"Vzz_1e21_V_per_m2": 3.36, "asymmetry": 0.46, "Vzz_axis": "along c (towards a neighbouring Se)", "isotope": "45Sc", "quadrupole_coupling_size_MHz": 17.8, "highest_NQR_line_MHz": 3.74}, "Sc2": {"Vzz_1e21_V_per_m2": 2.49, "asymmetry": 0.77, "Vzz_axis": "along c", "isotope": "45Sc", "quadrupole_coupling_size_MHz": 13.2, "highest_NQR_line_MHz": 2.66}, "Sc3": {"Vzz_1e21_V_per_m2": 3.2, "asymmetry": 0.1, "Vzz_axis": "at 69° to its shortest bond (to Pt)", "isotope": "45Sc", "quadrupole_coupling_size_MHz": 17.0, "highest_NQR_line_MHz": 3.65}, "Sc4": {"Vzz_1e21_V_per_m2": 0.75, "asymmetry": 0.12, "Vzz_axis": "at 73° to its shortest bond (to Pt)", "isotope": "45Sc", "quadrupole_coupling_size_MHz": 3.96, "highest_NQR_line_MHz": 0.848}, "Pt": {"Vzz_1e21_V_per_m2": null}, "Se1": {"Vzz_1e21_V_per_m2": -4.81, "asymmetry": 0.79}, "Se2": {"Vzz_1e21_V_per_m2": -0.57, "asymmetry": 0.37}}}, "structure": {"cell": {"a": 3.695, "b": 14.064, "c": 8.759}, "sites": [["Sc", "2a", 0, 0, 0], ["Sc", "4d", 0, 0.122, 0.4076], ["Sc", "4d", 0, 0.3185, 0.6233], ["Sc", "4d", 0, 0.3638, 0.2563], ["Pt", "4d", 0, 0.2376, 0.9252], ["Se", "2a", 0, 0, 0.6559], ["Se", "2b", 0, 0.5, 0.7532]], "relaxed_in": "r²SCAN", "starting_structure": "a guess, made by putting other elements into another crystal's structure, and relaxing or resizing it with learned potentials"}, "ground_state": {"method": "r²SCAN", "program": "dft", "energy_above_hull_meV_per_atom": 0, "magnetic_order": "ferromagnetic", "kind_of_order_is_decided_in_this_method": false}, "notes_on_the_results": {"notes": ["In 10²¹ V/m², Vzz comes out as +30.4 (asymmetry 0.57) at Pt. That isn't given as a value, since it's what is left of large parts that cancel, on which our codes have disagreed.", "At Se1 and Se2, a coarser mesh of k-points may change the gradient by up to a quarter, or by 0.04 × 10²¹ V/m² where it is small.", "The remaining notes are on the crystal's structure and ground state.", "The magnetic order is undecided, since the lowest states are too close to rank with confidence. DFT often gives a metal weak moments that the real one lacks, so this one's may not be real."]}, "run_times": {"this_property": ["r²SCAN single point with electric field gradients, 2 runs (11 atoms, spin-polarised): 57 s (432 k-points) and 1.8 min (864 k-points) on 16 vCPUs (AMD EPYC)."]}}